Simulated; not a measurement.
{"formula": "YRhAs", "space_group": "Pnma", "property": "electric field gradients and quadrupole couplings", "method": {"name": "r²SCAN", "program": "dft", "known_error": "In our tests on 74 crystals, 83 quadrupole couplings of various elements lay typically 10% from the measured ones, and within 25% four times in five, though small ones can be far off."}, "notes": ["The gradients are for atoms at rest. Vzz is the tensor's principal value of largest size. A coupling is the size of eQVzz/h, for the isotope's tabulated quadrupole moment Q (Stone, IAEA, INDC(NDS)-0833, 2021)."], "caution": "Some of these results are doubtful; see the notes after them.", "structure": {"cell": {"a": 6.87, "b": 4.154, "c": 7.736}, "sites": [["Y", "4c", 0.0208, 0.25, 0.1893], ["Rh", "4c", 0.1514, 0.25, 0.5622], ["As", "4c", 0.2741, 0.25, 0.8863]], "relaxed_in": "r²SCAN", "starting_structure": "a calculated one from the Open Quantum Materials Database"}, "values": {"sites": {"Y": {"Vzz_1e21_V_per_m2": -3.74, "asymmetry": 0.84}, "Rh": {"Vzz_1e21_V_per_m2": 4.67, "asymmetry": 0.46}, "As": {"Vzz_1e21_V_per_m2": -5.52, "asymmetry": 0.87, "Vzz_axis": "at 82° to its shortest bond (to Rh)", "isotope": "75As", "quadrupole_coupling_size_MHz": 41.5, "highest_NQR_line_MHz": 23.2}}}, "ground_state": {"method": "r²SCAN", "program": "dft", "energy_above_hull_meV_per_atom": 41, "magnetic_order": "none"}, "notes_on_the_results": {"notes": ["By Löwdin's projections, As's p orbital along the axis of Vzz holds 1.30 electrons, and the two across it 1.24 each on average. These counts move charge from anions to cations, so they compare only between sites with like neighbours, and to about 0.03 electron. In our tests an imbalance of under 0.2 electron followed the gradient poorly.", "At Y and Rh, a coarser mesh of k-points may change the gradient by up to a quarter, or by 0.04 × 10²¹ V/m² where it is small.", "Where the asymmetry is near 1, Vzz's sign and axis say little.", "The remaining notes are on the crystal's structure and ground state.", "Learned potentials relaxed some other structures of this formula and put them higher, and DFT didn't calculate them, so one may still be lower."]}, "run_times": {"this_property": ["r²SCAN single point with electric field gradients, 2 runs (12 atoms): 8 s (420 k-points) and 15 s (840 k-points) on 16 vCPUs (AMD EPYC).", "r²SCAN single point (12 atoms, 420 k-points): 12 s on 16 vCPUs (AMD EPYC).", "Together these used 9.3 vCPU-minutes."]}}